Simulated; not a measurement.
{"property": "XPS core-level shifts at a defect", "host": "SiGe, ordered as zinc blende (the real alloy is random)", "formula": "SiGe", "space_group": "F-43m", "defect": "a vacancy of Ge", "symbol": "v_Ge(0)", "charge": 0, "series": ["Core-level shifts of the host's atoms around native defects in SiGe, ordered as zinc blende (the real alloy is random)"], "method": "Every value is calculated by DFT, and not measured, in the plane-wave PAW program VASP 6.6.1. The cell has 216 sites, on a lattice from r²SCAN in our DFT code, with one mean-value k-point, a cutoff of 410 eV, a finer grid for the density than usual and the PAW files Ge_GW and Si_GW. The Ge that gets a hole has Ge_d_GW instead, whose d shell is in the valence, both with the hole and without, but not in the relaxation or the table of atoms. The start is the lowest state of this charge in an earlier search of many sites, shapes and spins, in r²SCAN and HSE06. Its relaxation is in the meta-GGA r²SCAN, as a closed shell. That state's bonds, charges and core levels are used to choose at most three atoms, within 5.5 Å of the defect. On that structure, r²SCAN, the screened hybrid HSE06 and the GGA PBEsol give each one's binding energy as the difference of two total energies (ΔSCF), without and with a whole core hole. Its electron leaves the cell, the valence electrons relax, and the atoms and the other core electrons are held. The hole has no spin, and there is no spin–orbit coupling. Such an energy holds a constant of the PAW file, so only its shift is given, from a reference in the same supercell. Our own code aligns each cell with the perfect one by its far atoms' core levels, and takes out the potential of a charged defect's images, as Kumagai and Oba's point charges (Phys. Rev. B 89, 195205) in the crystal's calculated static permittivity. Bader charges are from critic2, with the smooth valence density summed in the whole density's basins, so they can differ from all-electron ones. The warm-ups start from neutral atoms' density, which in a charged cell draws a harmless warning from VASP's mixer (BRMIX).", "definitions": "A positive shift is to a higher binding energy. It's that between two peaks of one sample, with one Fermi level, in the limit of few defects. A defect that moves the Fermi level also moves all the peaks together, which isn't counted. A charged defect's own potential is counted, with no screening by free carriers or by a nearby defect of the other sign. The initial-state part is from the Kohn–Sham core level in the ground state, and the screening part is the rest, which is negative where the electrons screen the hole better than at the reference. The final state is the one that an SCF with a closed shell reached, and there are no satellites, widths or intensities. Few atoms lie beside a dilute defect, so a shift doesn't show that its peak could be seen. A small v is a vacancy.", "lab_check": "This method missed its lab check, whose mark was a mean miss of 25%. On 36 shifts of a host's atom with one or two known bonds changed, r²SCAN's mean miss was 0.63 eV, or 56% of the measured shifts' mean size (59% in HSE06 and 52% in PBEsol). Of the 34 that were measured at 0.3 eV or more, it gave 33 the right sign and 1 almost no shift, but it gave the smaller shift of Si–H in silicon the wrong sign. All are lines of O, C, Si, Ge or As, so no metal's line was checked, and none was measured at a lone defect in a bulk crystal. They are of the same bond at a surface, at an interface or in a film, where its strain, screening and charge differ. Our shift was too large in 13 of the 14 where our defect was charged (mostly O–H), and too small in 15 of the 22 where it was neutral. On 6 shifts between two forms of a guest, mostly in heavily doped or implanted samples, r²SCAN's mean miss was 2.55 eV (89%), with every sign right. Most of that miss is from two shifts in SiO₂ between forms of opposite charge, which it made about 2.5 times too large.", "known_error": "In our tests in r²SCAN, a cell about twice as large moved 35 shifts at 16 charged defects by a mean 0.02 eV (1.5% of their mean size) and at most 0.08, and 12 shifts at 6 neutral ones by a mean 0.04 eV (6%) and at most 0.15, at a deep defect in silicon. A cutoff of 600 eV with harder PAW files for the light elements moved 20 shifts by a mean 0.01 eV (0.7%). Like atoms' core levels in the perfect cells differ by up to 0.04 eV, and mostly by under 0.01, so a shift of under 0.1 eV means little. Searching 61 defects again, with three times the random moves, found a lower state at 7 of their 183 stable charges (4%).", "notes": ["In the search for starts, the same atoms had a lower state as another defect, so this one is metastable.", "With one k-point, atoms that should be alike beside a deep defect in silicon can differ in their places and shifts, and the most shifted of them is the one given. This host's narrow gap probably gives it the same error.", "In our tests on a few gas molecules, the frozen core of this PAW file for Si made Si 2p shifts about 10% larger than all-electron ΔSCF's in PySCF with bonds to F or Cl, and about 20% with bonds to O."], "lines": [{"line": "Si 2p", "atom": "Si1", "which": "the Si whose bonds the defect changes most, or one of several such, which is on or near a site of its own, 2.0 Å from the nearest part of the defect", "neighbours_in_r²SCAN": "3 Ge at 2.43 to 2.56 Å and 1 Si at 2.95 Å", "Bader_charge_in_r²SCAN_e": 0.22, "against": "the line of Si in the perfect crystal", "no_value": {"r²SCAN": "With the core hole, the far atoms feel about half of the usual charge or less, by a rough test of ours. So unless a filled defect level is only polarised, the valence band may have given the defect much of an electron, leaving a hole spread over the cell, whose energy this cell can't give."}}, {"line": "Ge 2p", "atom": "Ge6", "which": "of the Ge at and around the defect, the one with the largest initial-state shift, which is on or near a site of its own, 3.6 Å from the nearest part of the defect", "neighbours_in_r²SCAN": "4 Si at 2.41 to 2.56 Å", "Bader_charge_in_r²SCAN_e": -0.24, "against": "the line of Ge in the perfect crystal", "shift_eV": {"r²SCAN": -0.03, "HSE06": 0.03, "PBEsol": -0.06}, "agreement_between_methods": "The three methods agree that it's within 0.1 eV of zero. They span 0.09 eV.", "parts_in_r²SCAN_eV": {"initial_state": 0.05, "screening": -0.08}, "alignment_and_images_included_in_r²SCAN_eV": -0.07, "reference_sites_in_r²SCAN": [{"neighbours": "4 Si at 2.40 Å", "Bader_charge_e": -0.35}]}, {"line": "Si 2p", "atom": "Si17", "which": "of the Si at and around the defect, the one with the largest negative initial-state shift, which is on or near a site of its own, 4.7 Å from the nearest part of the defect", "neighbours_in_r²SCAN": "4 Ge at 2.38 to 2.41 Å", "Bader_charge_in_r²SCAN_e": 0.36, "against": "the line of Si in the perfect crystal", "shift_eV": {"r²SCAN": -0.17, "HSE06": -0.17, "PBEsol": -0.16}, "agreement_between_methods": "The three methods agree on the sign. They span 0.01 eV, or 6% of their mean size.", "parts_in_r²SCAN_eV": {"initial_state": -0.17, "screening": 0.0}, "alignment_and_images_included_in_r²SCAN_eV": -0.07, "reference_sites_in_r²SCAN": [{"neighbours": "4 Ge at 2.40 Å", "Bader_charge_e": 0.35}]}], "structure_in_r²SCAN": {"shape": "A 4-fold site of Ge is empty.", "largest_force_eV_per_Å": 0.03, "triplet_above_the_closed_shell_at_this_structure_and_k_point_eV": 0.42, "primitive_cell_Å": ["2.7734 -2.7734 0.0000", "-2.7734 0.0000 -2.7734", "2.7734 2.7734 0.0000"], "supercell_matrix": [[3, 6, 3], [3, 0, 3], [3, 0, -3]], "nearest_image_Å": 16.6}, "run_times": ["r²SCAN relaxation in VASP, with core levels and a triplet's single point (215 atoms): 5,182 s on 16 vCPUs (AMD EPYC).", "r²SCAN relaxation of the perfect cell in VASP, with core levels (216 atoms): 697 s on 16 vCPUs (AMD EPYC).", "r²SCAN single point in VASP, and its Bader charges in critic2, 2 runs (215 to 216 atoms): 859 to 1,116 s each on 16 vCPUs (AMD EPYC).", "r²SCAN single points without a core hole and with each, in VASP, from a semilocal warm-up, 4 runs (215 to 216 atoms): 925 to 1,238 s each on 16 vCPUs (AMD EPYC, Intel Xeon).", "HSE06 single point without a core hole, in VASP, from a semilocal warm-up, 4 runs (215 to 216 atoms): 1,466 to 1,866 s each on 16 vCPUs (AMD EPYC, Intel Xeon).", "HSE06 single point with a core hole, in VASP, from a semilocal warm-up, 4 runs (215 to 216 atoms): 1,538 to 1,815 s each on 16 vCPUs (AMD EPYC).", "PBEsol single points without a core hole and with each, in VASP, from a semilocal warm-up, 4 runs (215 to 216 atoms): 280 to 717 s each on 16 vCPUs (AMD EPYC, Intel Xeon).", "PBEsol single point without a core hole, in VASP, from a semilocal warm-up (216 atoms): 227 s on 16 vCPUs (Intel Xeon)."]}